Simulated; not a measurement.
{"formula": "Y3ScRu8", "space_group": "R3m", "property": "orbital make-up of the electronic states", "method": {"name": "r²SCAN, with Löwdin's projections of the states", "program": "our DFT code", "known_error": "In our tests on 61 crystals, our DFT code and VASP agreed within 0.05 eV on a centre and 1 point on a share nine times in ten, but another choice of orbitals often changes a share by 10 to 60% of itself, and typically moves a centre by 0.1 eV, or by 0.3 for an early metal's d and 0.7 for a metal's p."}, "notes": ["Our DFT code projects the states on free atoms' orbitals, made orthogonal by Löwdin's method, and our own script averages over energy, so counts and shares are approximate.", "A shell's centre is the mean energy of the middle 80% of its filled states, over all its element's atoms, and its marks are the means around their 10% and 90% points. Its count includes its share of the bonds, so a formally empty shell has one too.", "Energies are from the Fermi level, and states are counted down to −12 eV, or −17 for Y 4d and Sc 3d. A shell may have gaps between its marks, so its centre is a mean and needn't be a level. Weight in a distant band can pull a mark far out, and the centre too.", "Densities of states are of both spins, and are converged to about 5%, except beside narrow peaks and in dips. Those at the Fermi level are averaged over about 0.1 eV, so beside a steep edge they take in its tail.", "The rest of the states lies in shells that aren't named, such as most elements' outer s, or in no orbital, as between the atoms. Most metals' empty p shells aren't projected on, so their neighbours' counts and shares take in part of that weight.", "The d shells of Y and Sc are wide enough to take in part of the neighbours' states, so their weight in the filled states and at the Fermi level can be too high."], "caution": "The crystal's structure or ground state is in some doubt; see the notes after the results.", "values": {"filled_shells": {"Y 4d": {"electrons_per_atom": 2.1, "centre_eV": -2.24, "lower_mark_eV": -4.2, "upper_mark_eV": -0.6}, "Sc 3d": {"electrons_per_atom": 1.7, "centre_eV": -1.94, "lower_mark_eV": -4.0, "upper_mark_eV": -0.4}, "Ru 4d": {"electrons_per_atom": 7.3, "centre_eV": -2.49, "lower_mark_eV": -4.4, "upper_mark_eV": -0.5}}, "states_at_the_fermi_level_per_eV_per_atom": 0.86, "mean_states_per_eV_per_atom_in_ranges_from_the_fermi_level": {"−1.5 to 0 eV": 1.15, "−0.3 to 0 eV": 1.18, "0 to 0.3 eV": 0.89, "0 to 1.5 eV": 0.85}, "shares_at_the_fermi_level_percent": {"Ru 4d": 85, "Y 4d": 7, "Sc 3d": 3, "the rest": 6}, "states_at_the_fermi_level_per_eV_per_atom_of_its_element": {"Y 4d": 0.23, "Sc 3d": 0.26, "Ru 4d": 1.1}}, "structure": {"cell": {"a": 5.275, "c": 25.841}, "sites": [["Y", "3a", 0, 0, 0], ["Y", "3a", 0, 0, 0.1258], ["Y", "3a", 0, 0, 0.5014], ["Sc", "3a", 0, 0, 0.6254], ["Ru", "3a", 0, 0, 0.3137], ["Ru", "3a", 0, 0, 0.8139], ["Ru", "9b", 0.1657, 0.8343, 0.8983], ["Ru", "9b", 0.1695, 0.8305, 0.3948]], "relaxed_in": "r²SCAN", "starting_structure": "a calculated one from the Alexandria database"}, "ground_state": {"method": "r²SCAN", "program": "our DFT code", "energy_above_hull_meV_per_atom": 37, "magnetic_order": "ferromagnetic", "kind_of_order_is_decided_in_this_method": false}, "notes_on_the_results": {"notes": ["Within 1.5 eV of the Fermi level the density of states, per eV and atom and averaged over about 0.1 eV, is highest (1.47) at −0.35 eV. Within 1.5 eV of the Fermi level it is lowest (0.51) at +0.90 eV.", "The remaining notes are on the crystal's structure and ground state.", "The magnetic order is undecided, since the lowest states are too close to rank with confidence. DFT often gives a metal weak moments that the real one lacks, so this one's may not be real."]}, "run_times": {"this_property": ["Our DFT code, r²SCAN single point with density of states (12 atoms, 8×8×8 k-mesh, 15×15×15 k-mesh for the density of states, spin-polarised): 3.6 min on 16 vCPUs (AMD EPYC)."]}}